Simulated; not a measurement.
{"formula": "CaCo3(CO3)4", "space_group": "P1", "property": "electric field gradients and quadrupole couplings", "method": {"name": "r²SCAN+U (U = 2.3 eV on Co)", "program": "dft", "known_error": "In our tests on 74 crystals, none a known magnet or with a U, 83 quadrupole couplings lay typically 10% from the measured ones, but small ones can be far off, and in four salts with nearly degenerate d orbitals Fe's Mössbauer splittings were mostly 1.6 to 3 times too large."}, "notes": ["The gradients are for atoms at rest. Vzz is the tensor's principal value of largest size. A coupling is the size of eQVzz/h, for the isotope's tabulated quadrupole moment Q (Stone, IAEA, INDC(NDS)-0833, 2021). A site's number counts its element's sites in the structure's order.", "The gradients are those of the magnetic state, whose order, uneven filling of the orbitals or slight distortion can give a site a gradient or an asymmetry that the structure's symmetry forbids. Where it makes a site's atoms differ, the largest is given. An NQR line leaves out the hyperfine field of that order, which would split it.", "The remaining notes are on the crystal's structure and ground state.", "In our tests on oxides, the gap in r²SCAN with a U missed measured ones by 0.5 eV on average, and was about as often too wide as too narrow.", "r²SCAN+U can choose the wrong magnetic order, or give one to a crystal that really has none.", "With a U, an order of the d orbitals can distort a crystal far more than it really does."], "caution": "Some of these results are doubtful; see the notes after them.", "values": {"sites": {"Ca": {"Vzz_1e21_V_per_m2": -1.83, "asymmetry": 0.25, "isotope": "43Ca", "quadrupole_coupling_size_MHz": 1.8, "highest_NQR_line_MHz": 0.384}, "Co1": {"Vzz_1e21_V_per_m2": 9.58, "asymmetry": 0.39, "Vzz_axis": "at 60° to its shortest bond (to O)", "isotope": "59Co", "quadrupole_coupling_size_MHz": 97.3, "highest_NQR_line_MHz": 20.5}, "Co2": {"Vzz_1e21_V_per_m2": 9.48, "asymmetry": 0.44, "Vzz_axis": "at 59° to its shortest bond (to O)", "isotope": "59Co", "quadrupole_coupling_size_MHz": 96.3, "highest_NQR_line_MHz": 20.2}, "Co3": {"Vzz_1e21_V_per_m2": 9.58, "asymmetry": 0.37, "Vzz_axis": "at 59° to its shortest bond (to O)", "isotope": "59Co", "quadrupole_coupling_size_MHz": 97.3, "highest_NQR_line_MHz": 20.6}, "C1": {"Vzz_1e21_V_per_m2": 2.93, "asymmetry": 0.05}, "C2": {"Vzz_1e21_V_per_m2": 2.9, "asymmetry": 0.03}, "C3": {"Vzz_1e21_V_per_m2": 2.95, "asymmetry": 0.04}, "C4": {"Vzz_1e21_V_per_m2": 2.92, "asymmetry": 0.06}, "O1": {"Vzz_1e21_V_per_m2": 12.5, "asymmetry": 0.95, "isotope": "17O", "quadrupole_coupling_size_MHz": 7.74, "highest_NQR_line_MHz": 2.06}, "O2": {"Vzz_1e21_V_per_m2": 12.2, "asymmetry": 0.89, "isotope": "17O", "quadrupole_coupling_size_MHz": 7.54, "highest_NQR_line_MHz": 2.03}, "O3": {"Vzz_1e21_V_per_m2": 12.5, "asymmetry": 0.88, "isotope": "17O", "quadrupole_coupling_size_MHz": 7.74, "highest_NQR_line_MHz": 2.09}, "O4": {"Vzz_1e21_V_per_m2": -12.8, "asymmetry": 0.95, "isotope": "17O", "quadrupole_coupling_size_MHz": 7.95, "highest_NQR_line_MHz": 2.12}, "O5": {"Vzz_1e21_V_per_m2": 12.5, "asymmetry": 0.93, "isotope": "17O", "quadrupole_coupling_size_MHz": 7.75, "highest_NQR_line_MHz": 2.07}, "O6": {"Vzz_1e21_V_per_m2": 12.0, "asymmetry": 0.89, "isotope": "17O", "quadrupole_coupling_size_MHz": 7.43, "highest_NQR_line_MHz": 2.0}, "O7": {"Vzz_1e21_V_per_m2": -12.6, "asymmetry": 0.98, "isotope": "17O", "quadrupole_coupling_size_MHz": 7.82, "highest_NQR_line_MHz": 2.07}, "O8": {"Vzz_1e21_V_per_m2": 12.5, "asymmetry": 0.94, "isotope": "17O", "quadrupole_coupling_size_MHz": 7.76, "highest_NQR_line_MHz": 2.08}, "O9": {"Vzz_1e21_V_per_m2": -12.7, "asymmetry": 0.97, "isotope": "17O", "quadrupole_coupling_size_MHz": 7.87, "highest_NQR_line_MHz": 2.09}, "O10": {"Vzz_1e21_V_per_m2": 12.5, "asymmetry": 0.9, "isotope": "17O", "quadrupole_coupling_size_MHz": 7.73, "highest_NQR_line_MHz": 2.08}, "O11": {"Vzz_1e21_V_per_m2": 12.1, "asymmetry": 0.89, "isotope": "17O", "quadrupole_coupling_size_MHz": 7.49, "highest_NQR_line_MHz": 2.02}, "O12": {"Vzz_1e21_V_per_m2": 12.5, "asymmetry": 0.89, "isotope": "17O", "quadrupole_coupling_size_MHz": 7.72, "highest_NQR_line_MHz": 2.08}}}, "structure": {"cell": {"a": 6.097, "b": 6.099, "c": 6.099, "alpha": 102.13, "beta": 102.98, "gamma": 103.73}, "sites": [["Ca", "1a", 0, 0, 0], ["Co", "1a", 0.4586, 0.0072, 0.5389], ["Co", "1a", 0.5341, 0.4643, 0.9921], ["Co", "1a", 0.993, 0.5451, 0.4528], ["C", "1a", 0.0398, 0.5043, 0.9533], ["C", "1a", 0.4959, 0.5068, 0.4949], ["C", "1a", 0.4958, 0.9615, 0.0381], ["C", "1a", 0.9527, 0.0473, 0.4951], ["O", "1a", 0.0276, 0.6263, 0.8061], ["O", "1a", 0.0863, 0.912, 0.4891], ["O", "1a", 0.1827, 0.3816, 0.9748], ["O", "1a", 0.3616, 0.64, 0.4964], ["O", "1a", 0.3785, 0.9779, 0.1873], ["O", "1a", 0.4901, 0.0962, 0.9011], ["O", "1a", 0.4976, 0.3708, 0.6302], ["O", "1a", 0.6169, 0.8173, 0.0183], ["O", "1a", 0.6291, 0.5092, 0.3589], ["O", "1a", 0.8118, 0.0292, 0.622], ["O", "1a", 0.9027, 0.5081, 0.0864], ["O", "1a", 0.9663, 0.1936, 0.3721]], "relaxed_in": "r²SCAN+U (U = 2.3 eV on Co)", "starting_structure": "a calculated one from the Alexandria database"}, "ground_state": {"method": "r²SCAN+U", "program": "dft", "energy_above_hull_meV_per_atom": 23, "magnetic_order": "antiferromagnetic", "kind_of_order_is_decided_in_this_method": false}, "notes_on_the_results": {"notes": ["By Löwdin's projections, Co1's d orbitals hold 7.20 electrons, and dxy + dx²−y² − (dxz + dyz)/2 − dz² is +0.34, with z along the axis of Vzz; Co2's d orbitals hold 7.20 electrons, and dxy + dx²−y² − (dxz + dyz)/2 − dz² is +0.34, with z along the axis of Vzz; Co3's d orbitals hold 7.20 electrons, and dxy + dx²−y² − (dxz + dyz)/2 − dz² is +0.34, with z along the axis of Vzz. These counts move charge from anions to cations, so they compare only between sites with like neighbours, and to about 0.03 electron. A positive imbalance makes Vzz more positive, but uneven p orbitals, which aren't counted, often outweigh it.", "Where the asymmetry is near 1, Vzz's sign and axis say little.", "The remaining notes are on the crystal's structure and ground state.", "The crystal's relaxation began in space group R32 with 20 atoms in the primitive cell, and didn't keep that symmetry.", "The magnetic order is undecided, since the lowest states are too close to rank with confidence.", "The gap depends on the order: in r²SCAN+U and on the same k-points, another state, with a net moment of 3.0 μB per formula unit, has a gap that is 0.16 eV narrower.", "The electrons with a U may settle in several states, and this is the lowest that a search found in this cell."]}, "run_times": {"this_property": ["r²SCAN+U single point with electric field gradients (40 atoms, 108 k-points, spin-polarised): 3.9 min on 16 vCPUs (AMD EPYC).", "r²SCAN+U single point (40 atoms, 108 k-points, spin-polarised): 4.9 min on 16 vCPUs (AMD EPYC).", "Together these used 2.4 vCPU-hours."]}}